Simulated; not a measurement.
{"formula": "Y2Ag3Ga", "space_group": "Pmm2", "property": "optical response and colour of a metal", "method": {"name": "r²SCAN", "program": "dft", "known_error": "In our tests on 21 metals, its reflectance near 633 nm missed the measured one by 4 percentage points in the median, but by 19 to 28 in copper, TiN and AuAl₂, and in an earlier test by 38 in VN."}, "notes": ["The spectrum is that of independent particles, without local fields or spin–orbit coupling. The free electrons' damping isn't calculated, but taken as 0.1 eV. The transitions between bands are smeared by 0.1 eV, and their lifetimes, which would smooth peaks and dips, are left out.", "A reflectance is a flat surface's at normal incidence, and the colour is that of its mirror reflection in daylight. They and ε are means over polarisations. The film is free-standing and has that mean ε, and the sunlight is AM1.5G. The sphere is far smaller than the wavelength, and a value for a range is a mean over photon energy.", "r²SCAN puts the filled d bands of Ag too high, so any transitions from them begin too low, in a true metal by some tenths of an eV.", "The lowest plasmon is taken as the first energy at which ε₁ rises through zero with an ε₂ under 2, or under 5 if that zero is sharp. The strongest peak of energy loss can lie far higher. Over 8 eV ε₁ often grazes zero, so the plasmon can be many eV wide, and another zero could have counted. Its energy hasn't been tested against measurement."], "values": {"unscreened_plasma_energy_of_free_electrons_eV": 4.15, "least_unscreened_plasma_energy_over_polarisations_eV": 3.77, "polarisation_of_plasmon_and_onset": "along a", "lowest_plasmon_eV": 11.52, "interband_onset_eV": null, "reflectance_percent": {"450 nm": 43, "550 nm": 59, "633 nm": 63, "650 nm": 63}, "permittivity_at_633_nm": {"ε1": -7.8, "ε2": 13}, "interband_ε2": {"0.5 eV": 87, "0.75 eV": 50, "1 eV": 31, "1.25 eV": 22, "1.5 eV": 19, "2 eV": 12, "3 eV": 7.1, "5 eV": 5.8}, "plasmonic_quality_−ε1/ε2_at_633_nm": 0.61, "colour_CIELAB": {"L*": 81, "a*": -1, "b*": 14, "C*": 14}, "sunlight_absorbed_by_an_opaque_piece_percent": 37, "daylight_through_a_10_nm_film_percent": 38, "width_of_hyperbolic_range_eV": 0.0, "absorption_of_a_small_sphere_in_water_um2_per_um3": {"400 to 700 nm": 28, "700 to 1350 nm": 5.8}, "mean_interband_ε2_from_800_to_2500_nm": 38}, "structure": {"cell": {"a": 3.464, "b": 4.574, "c": 8.158}, "sites": [["Y", "1a", 0, 0, 0], ["Y", "1b", 0, 0.5, 0.4977], ["Ag", "1c", 0.5, 0, 0.3241], ["Ag", "1c", 0.5, 0, 0.6609], ["Ag", "1d", 0.5, 0.5, 0.843], ["Ga", "1d", 0.5, 0.5, 0.1679]], "relaxed_in": "r²SCAN", "starting_structure": "a guess, made by putting other elements into a known structure and scaling its cell"}, "ground_state": {"method": "r²SCAN", "program": "dft", "energy_above_hull_meV_per_atom": 48, "magnetic_order": "none"}, "notes_on_the_results": {"notes": ["The free electrons' plasma energy is 4.15 eV (4.8 along a, 3.8 along b and 3.8 along c). The plasmon is given for light polarised along a, where the crystal conducts best. That polarisation's ε₁ first rises through zero at 7.25 eV, but with an ε₂ of 3.1 that is too damped to count as a plasmon. With such a loss a zero counts only if its width is under a fifth of its energy, and this one's width is 5.59 eV. The lowest zero that is sharp, or has little loss, is the plasmon at 11.52 eV.", "For light polarised along a, the ε₂ of the transitions between bands is already over 1 at 0.3 eV, the lowest energy that is looked at, so no onset is given. A clear window, in which it stays under 1 just above the plasmon, is looked for only where the plasmon lies under 5 eV.", "At 633 nm, by axis, ε is −2.5 + 16i along a, −13 + 13i along b and −7.8 + 8.9i along c. Depending on the polarisation, it reflects 54% along a, 71% along b and 64% along c, a contrast of 17 points.", "The absorption of a small sphere of it in water has no strong, clear peak between 0.5 and 5 eV, but rises to 71 μm² per μm³ by 5 eV. The sphere's plasmon needs ε₁ near −3.5 and a small ε₂.", "From 4.30 eV to 5.67 eV, ε₁ is negative for one polarisation and positive for another, and that is the widest of several such stretches. But to count as hyperbolic it has to be larger in size than ε₂ in both, and no such range is 0.05 eV wide. Within that stretch it comes nearest at 4.84 eV, where ε is −1.3 + 4.7i along a, −0.48 + 6.1i along b and 1.3 + 6.6i along c."]}, "run_times": {"this_property": ["r²SCAN single point with independent-particle optics (6 atoms, 448 k-points, 224-point k-mesh for the optics, 96 bands, k·p interpolation between the k-points): 76 s on 4 vCPUs (AMD EPYC)."]}}